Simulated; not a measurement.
{"formula": "Cs5GaAs2", "space_group": "R-3m", "property": "band gap", "method": {"name": "HSE06, without phonons or spin–orbit coupling", "program": "dft", "known_error": "In our tests HSE06 closed several narrow gaps, of up to 0.3 eV, and an optical one of 0.75 eV. A zero can also be false where the real crystal has a lower symmetry."}, "caution": "Some of these results are doubtful; see the notes after them.", "values": {"band_gap_eV": 0.0}, "structure": {"cell": {"a": 6.144, "c": 49.272}, "sites": [["Cs", "3a", 0, 0, 0], ["Cs", "6c", 0, 0, 0.1405], ["Cs", "6c", 0, 0, 0.2474], ["Ga", "3b", 0, 0, 0.5], ["As", "6c", 0, 0, 0.4542]], "relaxed_in": "r²SCAN+rVV10", "starting_structure": "a calculated one from the Alexandria database"}, "ground_state": {"method": "r²SCAN+rVV10", "program": "dft", "energy_above_hull_meV_per_atom": 139, "band_gap_eV": 0.0, "magnetic_order": "ferromagnetic"}, "notes_on_the_results": {"notes": ["HSE06 loses the moments that r²SCAN+rVV10 has, so its result is for a state without any.", "The remaining notes are on the crystal's structure and ground state.", "DFT often gives a metal weak moments that the real one lacks, so this one's may not be real."]}, "run_times": {"this_property": ["HSE06 single point with band energies (8 atoms, 49 k-points, bands at 7 k-points, spin-polarised): 3.1 min on 16 vCPUs (Intel Xeon)."]}}